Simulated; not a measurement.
{"formula": "Sr2PtAgZn6", "space_group": "C2/m", "property": "optical response and colour of a metal", "method": {"name": "r²SCAN", "program": "dft", "known_error": "In our tests on 21 metals, its reflectance near 633 nm missed the measured one by 4 percentage points in the median, but by 19 to 28 in copper, TiN and AuAl₂, and in an earlier test by 38 in VN."}, "notes": ["The spectrum is that of independent particles, without local fields or spin–orbit coupling. The free electrons' damping isn't calculated, but taken as 0.1 eV. The transitions between bands are smeared by 0.1 eV, and their lifetimes, which would smooth peaks and dips, are left out.", "A reflectance is a flat surface's at normal incidence, and the colour is that of its mirror reflection in daylight. They and ε are means over polarisations. The film is free-standing and has that mean ε, and the sunlight is AM1.5G. The sphere is far smaller than the wavelength, and a value for a range is a mean over photon energy.", "The lowest plasmon is taken as the first energy at which ε₁ rises through zero with an ε₂ under 2, or under 5 if that zero is sharp. The strongest peak of energy loss can lie far higher. Over 8 eV ε₁ often grazes zero, so the plasmon can be many eV wide, and another zero could have counted. Its energy hasn't been tested against measurement."], "structure": {"cell": {"a": 12.788, "b": 5.173, "c": 8.864, "beta": 133.51}, "sites": [["Sr", "4i", 0.2582, 0, 0.7046], ["Pt", "2a", 0, 0, 0], ["Ag", "2d", 0, 0.5, 0.5], ["Zn", "4i", 0.2472, 0, 0.0843], ["Zn", "8j", 0.0258, 0.2514, 0.78]], "relaxed_in": "r²SCAN", "starting_structure": "a calculated one from the Alexandria database"}, "values": {"unscreened_plasma_energy_of_free_electrons_eV": 4.09, "least_unscreened_plasma_energy_over_polarisations_eV": 3.34, "polarisation_of_plasmon_and_onset": "in the direction in which the crystal conducts best", "lowest_plasmon_eV": 10.39, "interband_onset_eV": null, "reflectance_percent": {"450 nm": 62, "550 nm": 66, "633 nm": 68, "650 nm": 69}, "permittivity_at_633_nm": {"ε1": -11, "ε2": 13}, "interband_ε2": {"0.5 eV": 100, "0.75 eV": 57, "1 eV": 43, "1.25 eV": 32, "1.5 eV": 19, "2 eV": 13, "3 eV": 5.8, "5 eV": 4.2}, "plasmonic_quality_−ε1/ε2_at_633_nm": 0.84, "colour_CIELAB": {"L*": 85, "a*": -1, "b*": 4, "C*": 4}, "sunlight_absorbed_by_an_opaque_piece_percent": 29, "daylight_through_a_10_nm_film_percent": 34, "width_of_hyperbolic_range_eV": 0.0, "absorption_of_a_small_sphere_in_water_um2_per_um3": {"400 to 700 nm": 26, "700 to 1350 nm": 4.0}, "mean_interband_ε2_from_800_to_2500_nm": 45}, "ground_state": {"method": "r²SCAN", "program": "dft", "energy_above_hull_meV_per_atom": 90, "magnetic_order": "none"}, "notes_on_the_results": {"notes": ["The free electrons' plasma energy is 4.09 eV (4.7 along b, 4.1 at 8° from c and 3.3 nearly perpendicular to the bc plane). The plasmon is given for light polarised in the direction in which the crystal conducts best. With the transitions between bands, the lowest plasmon lies at 10.39 eV, where that polarisation's ε₁ rises through zero and ε₂, with the free electrons' part, is 1.1.", "For light polarised in the direction in which the crystal conducts best, the ε₂ of the transitions between bands is already over 1 at 0.3 eV, the lowest energy that is looked at, so no onset is given. A clear window, in which it stays under 1 just above the plasmon, is looked for only where the plasmon lies under 5 eV.", "At 633 nm, by axis, ε is −14 + 10i at 10° from c, −12 + 14i along b and −5.7 + 15i nearly perpendicular to the bc plane. Depending on the polarisation, the reflectance runs from 58 to 76%, a contrast of 18 points.", "Between 0.5 and 5 eV, a small sphere of it in water absorbs with its most prominent peak at 3.49 eV, where its cross-section for each volume is 85 μm² per μm³ and ε is −3.1 + 3.9i for the polarisation that absorbs most. The sphere's plasmon needs ε₁ near −3.5 and a small ε₂."]}, "run_times": {"this_property": ["r²SCAN single point with independent-particle optics (10 atoms, 300 k-points, 142 bands, k·p interpolation between the k-points): 63 s on 16 vCPUs (AMD EPYC)."]}}